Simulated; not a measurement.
{"formula": "YPt2", "space_group": "Fd-3m", "property": "surface energy and work function", "of": {"face": "(1 1 1)", "termination": "half a plane of Pt, with Y at 0.55 Å beneath it as cut"}, "method": {"name": "r²SCAN on a slab", "program": "dft", "known_error": "In our r²SCAN tests, work functions were 0.2 eV too low on average and up to 0.7 (37 faces of 16 crystals), and five elements' mean surface energies within 21% of measurement; compounds' are untested."}, "notes": ["The surface stress is rough: in our test on one face of a metal, it went from 0.8 to 1.9 N/m with the mesh and the thickness.", "The cut leaves half of one plane on each side, and a face that ends in a whole plane can have very different values.", "The cut breaks 35.5 Y–Pt (3.17 Å), 11.8 Pt–Pt (2.70 Å) and 11.8 Y–Y (3.31 Å) bonds per nm², for the two new faces together.", "The slab is bare and stoichiometric. A learned potential (PET-OMat) chose its cut and starting positions, from which r²SCAN relaxed it. A reconstruction may have been missed, and no other thickness was tried.", "The values leave out spin–orbit coupling.", "The remaining notes are on the crystal's structure and ground state.", "A real form can lie above another if it is made at high pressure or temperature. DFT can also misrank two forms, as r²SCAN puts rutile above anatase, and hcp Co above bcc."], "structure": {"origin_choice": 2, "cell": {"a": 7.647}, "sites": [["Y", "8a", 0.125, 0.125, 0.125], ["Pt", "16d", 0.5, 0.5, 0.5]], "relaxed_in": "r²SCAN", "starting_structure": "a measured one from the Crystallography Open Database", "slab": {"atoms": 48, "thickness_A": 17.7, "surface_cell": {"a": 5.41, "b": 9.37, "gamma": 90.0}}}, "values": {"surface_energy_J_per_m2": 1.74, "work_function_eV": 3.48, "tensile_surface_stress_averaged_over_directions_N_per_m": 1.8, "outer_atoms_move_out_from_slab_middle_A": {"Pt": -0.06}}, "ground_state": {"method": "r²SCAN", "program": "dft", "energy_above_hull_meV_per_atom": 45, "magnetic_order": "none"}, "notes_on_the_results": {"notes": ["Another cut of this face gives 1.73 J/m², as the mean of its two sides.", "Another cut of this face gives 1.64 J/m², as the mean of its two sides.", "The remaining notes are on the crystal's structure and ground state.", "The crystal lies 45 meV per atom above another structure of this formula, one from our own calculations in space group Cmcm."]}, "run_times": {"this_property": ["The learned potential PET-OMat, first guess at the structure, which DFT may not use (6 atoms): 11 s on 4 vCPUs (AMD EPYC).", "The learned potential PET-OMat, screening and relaxations of candidate slabs, 3 runs (at most 112 atoms): from 39 s (1 face) to 3.3 min (7 faces) on 16 vCPUs, summing to 5.0 min.", "r²SCAN relaxation in a fixed cell, 6 runs (cell with vacuum): from 28 s (24 atoms, 49 k-points, 5 steps) to 3.8 min (48 atoms, 28 k-points, 9 steps) on 16 vCPUs (AMD EPYC), summing to 9.1 min.", "r²SCAN single point, 8 runs: from 29 s (24 atoms, 100 k-points, cell with vacuum) to 3.0 min (48 atoms, 60 k-points, cell with vacuum) on 16 vCPUs (AMD EPYC), summing to 9.9 min.", "r²SCAN single point, 2 runs (6 atoms): 38 s (1,500 k-points) and 45 s (1,920 k-points) on 4 vCPUs (AMD EPYC).", "Together these used 6.5 vCPU-hours.", "These runs were for 6 cuts of its faces together."]}}